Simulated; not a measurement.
{"film": "amorphous In–Al–Zn oxide (In:Al:Zn = 3:1:2)", "defect": "a proton", "series": "Protons in whole cells of amorphous oxides, from film to film", "method": "Plane-wave PAW DFT in our DFT code, at the one k-point (¼, ¼, ¼) and at the film's own fixed lattice. r²SCAN found the structures, with the middle of a smooth cutoff at 330 eV in the searches and then at 540 eV. HSE06, DD-PBE0 and HISS are single points at those structures, at 510 eV. DD-PBE0 has 1/ε∞ = 0.274 of exact exchange, by the film's calculated ε∞, and HISS is a double range-separated hybrid. An even number of electrons was relaxed without spin, and then tested for a lower magnetic state in r²SCAN, but not in the hybrids. \"HSE06, relaxed\" has each structure converged again in HSE06. The search alone was at the k-point (½, ½, ½). A site is named by the metals about its O in the perfect film. The proton was relaxed from three starts on every O, and from more on the lower ones, with no anneal of the film. The hydride was relaxed in holes throughout the cell, and again about the lowest. A minimum or a hop wasn't kept if its atoms that move over 0.5 Å are 20 or more, and form a chain across the cell, and so join their own images. A glass can relax for good when it's disturbed. So at low or limiting minima the defect was undone and the film relaxed, and any gain of over 0.05 eV was added back there, and at each minimum that is nearer to that film than to the first. That test can miss a gain, so a low site may still owe some of its depth to one. It can also find a gain that a form hadn't taken, which puts that form too high. At −1, H was also searched throughout the cell as a hydroxyl beside two electrons that metals trap, mostly by drawing two metals together as the O between them made way, or by making room for a lone pair on any Sn, Sb or Ge. That search was at (¼, ¼, ¼), and passed over any form whose undoing left the glass itself lower. Each such form has its own correction for images. It had no hops, so how fast it arises is unknown. The table's energies are r²SCAN single points at 540 eV on the search's structures. An O's lowest minimum may also be one that the search for hops came upon, and the low sites were searched hardest. The cell's lowest were relaxed again at 540 eV. A formation energy has the Fermi level at the same method's conduction edge, with the atoms at rest, counts O from ½O₂ and H from ½H₂, and has Kumagai and Oba's correction for a charge's images, as the mean over the cell's converged structures at that charge. The level is the Fermi level at which the lowest forms that were found at the two charges tie, wherever they lie in the cell. It's counted from that edge, so one in the gap is negative. Lengths, charges and harmonic wavenumbers are r²SCAN's. A metal counts as bonded to O and to H within 2.65 and 2.45 Å for In, 2.35 and 2.2 Å for Al and 2.5 and 2.25 Å for Zn. A bond to O is broken or made if it passes that by 0.15 Å on both sides.", "film's_making": "The film is modelled by 6 cubic and periodic cells of 154 atoms, with no surface and no hydrogen of their own. They're fully oxidised (In at +3, Al at +3, Zn at +2), so no cation dopes them, and they have no carriers. A learned potential cooled each from a melt, at 30 K/ps from 1,900 to 700 K, at no pressure. Its cations began mixed at random, and cells so small can't show whether they would separate. r²SCAN relaxed the cells to zero pressure, though a cube keeps a shear stress, mostly of 1 to 2 GPa, and aged them: it put a vacancy (neutral, and +2) or a proton at each O, or a hydride beside each metal atom, relaxed, undid that and relaxed again, and kept forms that were over 0.04 eV lower with no O–O or metal–metal bond. A wider search can still find lower ones. A sputtered or ALD film isn't made so, and its structure may differ.", "known_errors": "The following tests are of the same methods in amorphous In–Ga–Zn oxides, and not in this film. In six cells of different compositions, r²SCAN's search for the proton went on with more starts at every O and about 70% more hops, which lowered the lowest site in one, by 0.06 eV. An anneal by a learned potential, of 32 ps at up to 900 K, then led to a deeper site in two, by 0.12 and 0.18 eV (9 and 15% of the long-range barrier), or in all six, by up to 0.5, if changes that span the cell count. None of those cells was of lowered density. Some of a site's depth in a hybrid may be a gain of the film's that r²SCAN lacks. The remaining tests were of defects at single sites in such films. Forms in five compositions were relaxed again in cells eight times as large, in r²SCAN at the lower cutoff and with no new search. Some bare vacancies then gave their electrons to the band, and fell by 0.4 to 1.5 eV (30% of r²SCAN's gap or more), so the small cell can hold forms that a film wouldn't. They were all three neutral ones whose filled level lay within 0.3 eV of the conduction edge, three of 13 from there to 0.7, and seven of nine at +1 within 0.6, but none of 13 deeper forms. With electrons kept at the defect, 39 levels moved by 0.05 eV (root mean square; 4% of that gap), and 81 formation energies by 0.06, but 20 others, in which more than five atoms move over 0.5 Å, by 0.18 (15%). At the same structures, 16 r²SCAN levels differed in VASP by 0.04 eV, and 40 formation energies by 0.07 (root mean squares; 3 and 5% of the gap). From each method's conduction edge, 29 levels lay on average 0.57 eV higher in r²SCAN than in the RPA with G₀W₀'s edge, and 0.40 higher in HSE06 (19 and 14% of G₀W₀'s gap). DD-PBE0's and HISS's differed from the RPA's by 2 and 5% of it (root mean squares), though their gaps are 17% wider. Those tests were made before the hydroxyl was searched at −1. With about twice the starts its energy stayed within 0.05 eV at 17 of 24 sites, fell at six, by up to 0.3 eV (about 25% of r²SCAN's gap), and rose at one, by 0.4. A site then also starts from the whole cell's other minima, which lowered about one in eight, by a median of 0.3 eV and up to 1.2. Others may be missed by as much. In cells eight times as large, 20 forms with two electrons trapped beside one H were relaxed again too. Five of the nine whose filled level lay over r²SCAN's conduction edge or within 0.3 eV of it gave them to the band, but none of 11 deeper ones. With their electrons kept, their levels moved by 0.05 eV (root mean square; 3% of r²SCAN's gap). With the hydroxyl, 13 r²SCAN levels differed in VASP by 0.02 eV (2% of the gap), and 11 lay on average 0.57 eV over the RPA's, HSE06's 0.36 over, DD-PBE0's 0.04 under and HISS's 0.06 over (19, 12, 1 and 2% of G₀W₀'s gap). The correction for images puts its whole charge at the H, which by a model of two point charges lowers its level by about 0.02 eV.", "lab_check": "Nothing that this method gives for defects in this film has been checked against measurements. Against six measured amorphous oxides with Sn or Mg, HSE06's gaps were on average 31% too narrow, and HISS's and DD-PBE0's 12 and 15% off (root mean squares). What follows is of the same method in oxides of In, Ga and Zn alone. We found no measured thermodynamic level or formation energy of this defect in an amorphous film, so those and their trends with composition are unchecked. r²SCAN and HSE06 make H a shallow donor in crystalline ZnO, In₂O₃ and β-Ga₂O₃, as H or muonium is observed to be, while DD-PBE0 and HISS put its (+1/−1) level 0.3 eV under β-Ga₂O₃'s conduction edge. In dense amorphous InGaZnO₄ each method makes the lowest H⁺ stabler than the lowest H⁻ up to the conduction edge, in all eight cells, and in HSE06 no neutral atom was stable at any of 58 sites, as measured carriers and muons imply. A hydroxyl beside two trapped electrons, which was searched after that check, is stabler than the cell's lowest H⁺ at the edge in one of them in DD-PBE0 and HISS, and in none in r²SCAN or HSE06. With no bar set, H⁻'s filled level there (at the 50 or so sites where it stood out from the valence band) was on average 27% shallower in HSE06 than a measured state that grows with H but may be OH's, and 3 to 6% deeper in HISS and DD-PBE0. Five of hydrogen's harmonic wavenumbers in crystalline ZnO and In₂O₃ were 5.3% from measured ones in r²SCAN (root mean square, with the stretches' anharmonicity taken out), which just misses our bar of 5%. HSE06's gap of amorphous InGaZnO₄ is 21% under measured ones, and DD-PBE0's and HISS's are 8 to 9% over.", "cell": {"name": "cell 3", "atoms": "In33 Al11 Zn22 O88", "side_Å": 12.57, "film's_density_g/cm³": 5.88, "defects_per_cm³": "5e+20"}, "table_in_r²SCAN": {"columns": "the O and its metals; and at its lowest minimum, H's distances to that O and to the next in Å, the furthest move of an atom of the film in Å, and the energy. Energies are in eV, over the table's lowest.", "rows": ["66 In2Zn2 1.014 1.50 0.7 0.38", "67 In2Al 0.973 2.47 0.5 0.85", "68 In3 0.972 2.40 0.3 0.81", "69 In3Zn 0.971 2.57 0.7 1.25", "70 In3Zn 0.980 2.05 1.4 1.37", "71 In2Al 0.987 2.00 0.3 1.56", "72 In3Zn 0.976 1.87 0.5 0.65", "73 In2Zn2 1.027 1.56 1.0 0.92", "74 InAl2 0.999 1.99 0.3 1.46", "75 InZn2 1.030 1.51 0.4 0.34", "76 InAlZn 0.977 1.91 0.5 1.16", "77 In3Zn 0.985 2.01 0.8 1.43", "78 In3 0.974 2.02 0.2 1.05", "79 InZn3 0.968 2.58 1.0 0.76", "80 In2Zn 1.040 1.47 0.8 0.00", "81 In3Zn 0.977 1.89 1.5 0.29", "82 Al2Zn 0.971 2.38 0.2 1.60", "83 AlZn2 1.097 1.31 0.9 0.91", "84 InAlZn 1.018 1.65 0.6 1.50", "85 Al2 1.079 1.39 0.8 0.07", "86 InAlZn 0.980 2.16 0.3 0.75", "87 In2Zn2 0.979 2.09 0.6 0.98", "88 In2AlZn 0.984 2.15 0.6 1.47", "89 In2Zn2 0.991 1.73 0.8 0.66", "90 InZn3 0.990 1.91 0.8 0.97", "91 In3 0.992 1.90 0.4 1.13", "92 In3 0.967 2.65 0.9 0.82", "93 Al3 1.026 1.48 0.6 1.14", "94 In3Zn 0.991 1.68 0.8 1.19", "95 In2Zn3 0.989 1.55 0.9 1.00", "96 In3Zn 0.974 2.21 0.3 0.61", "97 InAl2 1.021 1.61 0.5 1.49", "98 InAlZn 1.045 1.50 0.9 0.47", "99 In2Al 1.024 1.65 0.4 1.38", "100 In2Zn2 0.994 1.68 1.1 1.02", "101 InAlZn 0.972 2.47 0.2 0.83", "102 In2Al 0.991 1.85 0.7 0.92", "103 In2Zn2 0.991 1.88 0.7 1.51", "104 In3Zn 0.999 1.69 0.8 0.78", "105 In2Zn 0.991 1.83 0.4 0.30", "106 In2Zn 0.982 1.91 0.4 0.95", "107 In2Zn2 0.992 1.80 0.6 1.25", "108 In2Zn2 0.971 2.23 0.4 1.04", "109 In2Zn 0.979 2.19 0.5 0.79", "110 InAl2 0.989 1.66 0.7 1.55", "111 In3Zn 0.982 2.16 0.9 0.90", "112 InZn3 0.975 2.26 0.5 1.13", "113 InAlZn 0.964 2.61 0.9 0.80", "114 In3Al 1.014 1.66 0.5 0.45", "115 In4Zn 0.982 1.72 0.4 1.31", "116 In2Al 0.977 2.23 0.4 0.81", "117 In4 0.973 2.08 1.0 0.86", "118 In2Zn 1.005 1.73 0.7 0.70", "119 In2Al 1.007 1.62 0.7 1.51", "120 In2Al 0.996 1.73 0.5 0.77", "121 In3Zn 1.058 1.42 0.3 0.57", "122 InAlZn2 0.978 1.89 0.3 1.62", "123 In3 0.980 2.01 0.9 0.76", "124 In4 0.993 1.78 0.7 1.29", "125 In3Zn 0.974 2.29 0.9 0.90", "126 In3Zn 0.972 2.32 0.6 1.08", "127 In2Zn2 0.991 1.79 0.4 1.17", "128 InAlZn2 1.011 1.59 1.1 0.35", "129 InAlZn 0.985 1.87 0.5 0.87", "130 InAlZn 0.978 1.82 0.9 1.08", "131 In3 0.987 1.90 0.6 1.20", "132 InAl2 0.978 1.85 0.8 0.79", "133 In3Zn 0.985 1.82 1.0 1.01", "134 In2Zn2 1.032 1.48 0.6 1.01", "135 In3 0.996 1.88 0.5 0.74", "136 In2Al2 1.068 1.41 0.8 0.99", "137 In4 1.001 1.55 0.4 0.87", "138 InAlZn2 0.971 2.50 0.7 1.63", "139 InZn3 0.977 2.23 0.9 0.86", "140 AlZn3 1.028 1.53 1.1 1.40", "141 In2Zn2 1.021 1.50 0.4 0.89", "142 In2Zn 0.996 1.72 0.3 0.68", "144 In2Al 0.993 1.75 0.6 0.88", "145 In3Zn 0.997 1.74 0.7 1.31", "146 In2AlZn 1.003 1.79 0.8 2.24", "147 In2Zn2 0.982 1.86 0.8 1.04", "148 In2Zn 0.968 2.30 0.2 0.71", "149 In2AlZn 1.000 1.65 0.8 1.36", "150 InAlZn 1.042 1.47 0.4 0.38", "151 In2Zn2 1.082 1.34 0.4 0.49", "152 InZn3 1.002 1.68 1.3 0.84", "153 In2Zn2 0.968 2.45 1.4 0.79"], "mean_eV": 0.97, "standard_deviation_eV": 0.39, "mean_by_metals_eV": {"In2Zn": "0.59 at 7 sites", "InAlZn": "0.87 at 9 sites", "InZn3": "0.91 at 5 sites", "In3": "0.93 at 7 sites", "In2Zn2": "0.94 at 14 sites", "In3Zn": "0.95 at 14 sites", "In4": "1.01 at 3 sites", "In2Al": "1.09 at 8 sites", "InAlZn2": "1.20 at 3 sites", "InAl2": "1.32 at 4 sites", "In2AlZn": "1.69 at 3 sites"}}, "O_on_which_no_minimum_was_kept": {"In2Al2": 1}, "cell's_gap_eV": {"r²SCAN": 1.38, "HSE06": 2.44, "DD-PBE0": 3.37, "HISS": 3.37, "HSE06, relaxed": 2.5}, "lowest_at_charge_+1": [{"site": "O 80 (In2Zn)", "its_metals_in_the_perfect_film_(and_how_many_O_each_has)": "In at 2.07 Å (5 O), In at 2.09 Å (5 O), Zn at 2.11 Å (5 O)", "hydrogen_is": "a hydroxyl", "hydrogen": [{"nearest_O_Å": 1.04, "next_O_Å": 1.47, "between_those_O_Å": 2.51, "nearest_O's_metals": "In at 2.14 Å (5 O), In at 2.21 Å (5 O), In at 2.57 Å (6 O)", "Bader_charge_e": 0.63}], "H's_wavenumbers_cm⁻¹": [2328, 1410, 1067], "film's_change": {"furthest_move": "O by 0.79 Å", "move_over_0.5_Å": "1 O", "bonds_broken": "2 Zn–O"}, "atoms_within_3.5_Å_xyz": "H 0.00 0.00 0.00; O -0.40 0.10 0.96; O 0.71 -0.11 -1.29; In 1.39 0.82 1.89; In -1.76 -1.64 1.02; Al 2.42 0.00 -1.00; Al -0.32 -0.80 -2.52; O 0.04 -2.77 0.80; O -1.20 -2.09 -1.65; In -2.39 1.64 0.47; O 2.68 1.36 0.18; O -0.87 2.95 0.12; O -3.15 -0.30 0.31; O 3.08 -1.32 -0.02; Al -0.14 -3.27 -0.89", "formation_energy_eV": {"r²SCAN": -1.37, "HSE06": -1.27, "DD-PBE0": -0.89, "HISS": -0.98, "HSE06, relaxed": -1.25}}, {"site": "O 85 (Al2)", "its_metals_in_the_perfect_film_(and_how_many_O_each_has)": "Al at 1.72 Å (4 O), Al at 1.72 Å (4 O)", "hydrogen_is": "a hydroxyl", "hydrogen": [{"nearest_O_Å": 1.081, "next_O_Å": 1.39, "between_those_O_Å": 2.47, "nearest_O's_metals": "Al at 1.79 Å (4 O), Al at 1.79 Å (4 O)", "Bader_charge_e": 0.63}], "H's_wavenumbers_cm⁻¹": [1681, 1484, 1114], "film's_change": {"furthest_move": "O by 0.84 Å", "move_over_0.5_Å": "1 O", "bonds_broken": "2 Zn–O"}, "atoms_within_3.5_Å_xyz": "H 0.00 0.00 0.00; O 0.54 -0.11 -0.93; O -0.59 0.15 1.25; Al 2.31 0.00 -0.66; Al -0.48 -0.82 -2.21; In 1.17 0.79 2.21; O -1.33 -2.08 -1.30; In -1.86 -1.59 1.38; O 2.51 1.36 0.52; O -0.08 -2.75 1.15; In -2.49 1.60 0.81; O -1.04 3.00 0.46; O 2.92 -1.32 0.31; O -1.49 0.41 -2.90; Al -0.28 -3.26 -0.54; O -3.32 -0.33 0.62", "formation_energy_eV": {"r²SCAN": -1.3, "HSE06": -1.16, "DD-PBE0": -0.77, "HISS": -0.83, "HSE06, relaxed": -1.14}}], "lowest_H⁻_at_charge_−1,_from_156_starts": [{"hydrogen_is": "H on metal", "hydrogen": [{"nearest_O_Å": 2.552, "its_metals": "Zn at 1.64 Å (3 O), Zn at 1.72 Å (3 O)", "Bader_charge_e": -0.39}], "H's_wavenumbers_cm⁻¹": [1489, 1197, 624], "film's_change": {"furthest_move": "Zn by 1.15 Å", "move_over_0.5_Å": "2 Zn and 1 O", "bonds_broken": "1 In–O and 3 Zn–O", "bonds_made": "1 Zn–O"}, "atoms_within_3.5_Å_xyz": "H 0.00 0.00 0.00; Zn -1.39 -0.80 0.31; Zn -0.80 1.33 -0.74; O 1.17 0.10 -2.26; O 2.00 -1.61 -0.01; O -2.36 1.10 0.40; Zn 2.55 -0.04 0.89; O -0.37 0.76 2.73; O -1.81 -1.77 -1.40; Al 1.91 -1.41 -1.72; O 0.21 2.94 -0.88; O -1.57 1.22 -2.54; In -0.75 -0.68 -3.10; O -2.27 -1.60 1.77; O 2.92 1.64 0.08; In 2.00 2.06 -1.83; O 0.58 -2.49 -2.29; Al -0.69 -3.17 -1.27", "formation_energy_eV": {"r²SCAN": 0.83, "HSE06": 0.73, "DD-PBE0": 0.33, "HISS": 0.35, "HSE06, relaxed": 0.7}}, {"hydrogen_is": "H on metal", "hydrogen": [{"nearest_O_Å": 2.598, "its_metals": "Zn at 1.63 Å (3 O), Zn at 1.72 Å (3 O)", "Bader_charge_e": -0.42}], "H's_wavenumbers_cm⁻¹": [1676, 843, 544], "film's_change": {"furthest_move": "Zn by 0.72 Å", "move_over_0.5_Å": "1 Zn and 1 O", "bonds_broken": "1 In–O and 1 Zn–O"}, "atoms_within_3.5_Å_xyz": "H 0.00 0.00 0.00; Zn -0.94 0.82 -1.06; Zn 1.64 -0.23 0.46; O -0.65 0.45 2.47; O 1.74 -1.97 -0.37; O -2.59 0.79 -0.02; O 0.84 -0.27 -2.60; O 2.63 1.25 -0.34; O -0.13 2.61 -1.35; Zn -2.78 -1.15 -0.16; Al 1.60 -1.77 -2.08; O 2.22 0.01 2.31; In 1.73 1.69 -2.21; In -2.14 1.78 1.85; In 1.03 1.61 2.91; O -2.14 -2.10 -1.78; O -1.83 0.82 -2.86", "formation_energy_eV": {"r²SCAN": 1.01, "HSE06": 0.95, "DD-PBE0": 0.54, "HISS": 0.55, "HSE06, relaxed": 0.92}}], "level_(+1/−1)_with_H⁻_alone_at_−1,_from_the_conduction_edge_eV": {"r²SCAN": 1.1, "HSE06": 1.0, "DD-PBE0": 0.61, "HISS": 0.66, "HSE06, relaxed": 0.98}, "methods_agree_on_its_sign": true, "lowest_hydroxyls_beside_two_trapped_electrons_at_charge_−1,_from_304_starts": [{"hydrogen_is": "a hydroxyl", "hydrogen": [{"nearest_O_Å": 0.987, "next_O_Å": 1.78, "between_those_O_Å": 2.75, "nearest_O's_metals": "Zn at 2.01 Å (4 O), In at 2.21 Å (6 O), In at 2.39 Å (5 O)", "Bader_charge_e": 0.62}], "trapped_electrons": {"of_the_highest_filled_level": "In with 4 O has 18% (and gains 0.60 e), In with 5 O has 15% (and gains 0.42 e)", "closest_of_those_metals": "In–In at 2.92 Å, against 3.34 in the perfect film"}, "H's_wavenumbers_cm⁻¹": [3288, 1000, 934], "film's_change": {"furthest_move": "O by 1.16 Å", "move_over_0.5_Å": "3 O, 2 Zn and 2 In", "bonds_broken": "2 In–O and 3 Zn–O", "bonds_made": "1 In–O and 3 Zn–O"}, "atoms_within_3.5_Å_xyz": "H 0.00 0.00 0.00; O -0.97 -0.04 -0.18; O 1.66 0.55 0.33; O 0.15 -2.44 0.71; Zn 2.11 0.30 -1.58; In -1.78 -1.65 1.10; Zn -1.85 -0.68 -1.86; In 0.88 2.53 0.67; In -1.91 2.16 -0.11; Al 2.87 -0.63 0.85; O 1.44 -1.33 -2.37; O -2.42 1.21 -2.09; O -2.99 -1.68 -0.67", "formation_energy_eV": {"r²SCAN": 0.48, "HSE06": 0.19, "DD-PBE0": -0.19, "HISS": -0.08, "HSE06, relaxed": 0.15}, "notes": ["Here, in r²SCAN, the highest filled level lies over the conduction edge or within 0.3 eV of it, so in a larger cell the band may take its electrons."]}, {"hydrogen_is": "a hydroxyl", "hydrogen": [{"nearest_O_Å": 0.994, "next_O_Å": 1.67, "between_those_O_Å": 2.65, "nearest_O's_metals": "Zn at 2.20 Å (5 O), In at 2.21 Å (5 O), In at 2.32 Å (5 O)", "Bader_charge_e": 0.63}], "trapped_electrons": {"of_the_highest_filled_level": "In with 3 O has 26% (and gains 0.75 e), In with 5 O has 10% (and gains 0.30 e)", "closest_of_those_metals": "In–In at 2.97 Å, against 3.46 in the perfect film"}, "H's_wavenumbers_cm⁻¹": [3130, 1023, 898], "film's_change": {"furthest_move": "O by 2.73 Å", "move_over_0.5_Å": "2 O and 1 Zn", "bonds_broken": "4 In–O, 1 Al–O and 2 Zn–O", "bonds_made": "2 In–O, 1 Al–O and 1 Zn–O"}, "atoms_within_3.5_Å_xyz": "H 0.00 0.00 0.00; O -0.37 -0.32 -0.86; O 0.73 0.13 1.50; In 0.49 -2.30 -1.34; Zn 2.13 1.50 1.15; O 2.51 1.15 -0.95; In -2.66 -0.70 -1.02; Al -0.32 0.63 2.85; Zn -0.69 0.54 -2.87; O -1.41 1.76 2.08; In 2.12 -1.48 1.72; O 1.09 -2.95 0.57; O -1.61 -2.47 -1.51; O -2.38 1.06 -2.06", "formation_energy_eV": {"r²SCAN": 0.8, "HSE06": 0.67, "DD-PBE0": 0.33, "HISS": 0.6, "HSE06, relaxed": 0.58}, "notes": ["Here, in r²SCAN, the highest filled level lies over the conduction edge or within 0.3 eV of it, so in a larger cell the band may take its electrons.", "Converging it again in HSE06 moved an atom by 0.6 Å, to another structure, whose energy is the one given.", "The film doesn't go back once this form is undone, but in r²SCAN stays 2.30 eV over where it began, which could hide a gain of its own."]}, {"hydrogen_is": "a hydroxyl", "hydrogen": [{"nearest_O_Å": 0.986, "next_O_Å": 1.73, "between_those_O_Å": 2.69, "nearest_O's_metals": "Zn at 2.09 Å (5 O), In at 2.17 Å (5 O), In at 2.59 Å (5 O)", "Bader_charge_e": 0.62}], "trapped_electrons": {"of_the_highest_filled_level": "In with 4 O has 18% (and gains 0.63 e), In with 5 O has 15% (and gains 0.45 e)", "closest_of_those_metals": "In–In at 2.73 Å, against 3.22 in the perfect film"}, "H's_wavenumbers_cm⁻¹": [3283, 1030, 847], "film's_change": {"furthest_move": "O by 2.32 Å", "move_over_0.5_Å": "2 O and 1 Zn", "bonds_broken": "3 In–O and 2 Zn–O", "bonds_made": "1 In–O and 1 Zn–O"}, "atoms_within_3.5_Å_xyz": "H 0.00 0.00 0.00; O 0.07 -0.22 -0.96; O 0.27 0.03 1.71; In 0.17 -2.37 -1.26; Zn -0.99 0.48 -2.61; Zn 1.78 1.36 1.78; In 1.46 -1.68 1.96; Al -0.72 0.59 3.06; O 0.74 -3.06 0.65; O 1.04 2.97 0.75; O -1.95 -2.29 -1.24; In 2.13 -0.09 -2.52; O 2.97 -0.45 1.38; O -2.62 1.03 -1.77; O -1.78 1.75 2.28; In 0.75 3.12 -1.30", "formation_energy_eV": {"r²SCAN": 0.8, "HSE06": 0.55, "DD-PBE0": 0.18, "HISS": 0.31, "HSE06, relaxed": 0.53}}], "that_level_with_the_lower_of_H⁻_and_a_hydroxyl_beside_two_trapped_electrons_eV": {"r²SCAN": 0.93, "HSE06": 0.73, "DD-PBE0": 0.35, "HISS": 0.45, "HSE06, relaxed": 0.7}, "methods_agree_on_that_one's_sign": true, "note_on_it": "In r²SCAN it rests on a shallow trap, whose electrons the band may take in a larger cell.", "notes": ["The defect was undone at 54 minima of charge +1, and the film gained under 0.05 eV at each."], "run_times": ["rough r²SCAN relaxations of a search, in our DFT code, 154 runs (154 to 155 atoms): 82 to 2,763 s each on 4 vCPUs (AMD EPYC, Intel Xeon).", "r²SCAN single points at the search's sites, with the search for lower states, in our DFT code, 4 runs (155 atoms): 54 to 100 s each on one H100.", "r²SCAN relaxation and single point, in our DFT code, 9 runs (154 to 155 atoms): 158 to 509 s each on 8 vCPUs (AMD EPYC, Intel Xeon).", "single points in HSE06, DD-PBE0, HISS, with the search for lower states, in our DFT code, 24 runs (154 to 155 atoms): 36 to 86 s each on one H100.", "HSE06 relaxation and single point, in our DFT code, 8 runs (154 to 155 atoms): 20 to 29 s each on one H100.", "single points in r²SCAN, HSE06, DD-PBE0, HISS, with the search for lower states, in our DFT code (154 atoms): 174 s on one H100.", "single points in HSE06, with the search for lower states, in our DFT code (154 atoms): 46 s on one H100.", "the whole cell's rough r²SCAN force constants, by finite differences, in our DFT code, 18 runs (155 atoms): 119 to 215 s each on one H100.", "r²SCAN saddle search and single point, in our DFT code, 16 runs (155 atoms): 175 to 414 s each on 8 vCPUs (AMD EPYC, Intel Xeon).", "HSE06 saddle search and single point, in our DFT code, 16 runs (155 atoms): 26 to 48 s each on one H100.", "the molecule H₂ in each method, in our DFT code (2 atoms): 158 s on 8 vCPUs (AMD EPYC).", "r²SCAN force constants by finite differences, in our DFT code, 7 runs (155 atoms): 322 to 948 s each on 8 vCPUs (AMD EPYC, Intel Xeon)."]}